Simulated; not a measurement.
{"formula": "Ba3V(BO3)3", "space_group": "R-3", "property": "band gap and magnetic moments under pressure", "method": {"name": "r²SCAN+U (U = 1 eV on V), from cells of slightly less and more volume with the shape and atoms relaxed, at 0 K", "program": "dft", "known_error": "In our tests of r²SCAN on nine mostly stiff crystals without moments, the gap's dE/d ln V was on average 1.0 eV from the measured one and its dE/dP 7 meV per GPa, though a soft crystal's error per GPa can be many times that, and those tests say nothing of a magnet's slopes."}, "notes": ["The remaining notes are on the crystal's structure and ground state.", "In our tests on oxides, the gap in r²SCAN with a U missed measured ones by 0.5 eV on average, and was about as often too wide as too narrow.", "r²SCAN+U can choose the wrong magnetic order, or give one to a crystal that really has none."], "caution": "Some of these results are doubtful; see the notes after them.", "structure": {"cell": {"a": 12.641, "c": 9.233}, "sites": [["Ba", "18f", 0.0388, 0.4714, 0.3035], ["V", "3a", 0, 0, 0], ["V", "3b", 0, 0, 0.5], ["B", "18f", 0.0532, 0.1794, 0.233], ["O", "18f", 0.014, 0.258, 0.1897], ["O", "18f", 0.0286, 0.8872, 0.1379], ["O", "18f", 0.0461, 0.1503, 0.3791]], "relaxed_in": "r²SCAN+U (U = 1 eV on V)", "starting_structure": "a guess, made by putting other elements into another crystal's structure, and relaxing or resizing it with learned potentials"}, "values": {"gap_slope_with_pressure_meV_per_GPa": -0.9, "gap_slope_with_log_volume_eV": 0.08, "least_direct_gap_slope_with_log_volume_eV": -0.05, "log_moment_slope_with_log_volume": 0.05, "hydrostatic_bulk_modulus_GPa": 91.4}, "ground_state": {"method": "r²SCAN+U", "program": "dft", "energy_above_hull_meV_per_atom": 0, "band_gap_eV": 1.51, "magnetic_order": "ferromagnetic", "kind_of_order_is_decided_in_this_method": false}, "notes_on_the_results": {"notes": ["With 2% less and more volume (steps of 0.02 in ln V), and the shape and atoms relaxed, in the same magnetic order, the pressure changes by +1.92 and −1.74 GPa, which is a bulk modulus of 91.4 GPa. Each 1% of volume changes a by 0.40% and c by 0.20%.", "The r²SCAN+U gap changes by −2 meV when squeezed and by +1 meV when stretched, so dE/d ln V is 0.08 eV and dE/dP is −0.9 meV per GPa.", "The least direct gap changes by +1 meV when squeezed and by −1 meV when stretched, so its dE/d ln V is −0.05 eV and its dE/dP is 0.5 meV per GPa.", "The integral of the spin density's size, which is 0.13 μB per atom, changes by −0.09% when squeezed and by +0.10% when stretched, so d ln m/d ln V is 0.05. The net moment doesn't change.", "A small strain leads to a lower energy, so the structure may be unstable, and these results are for it with its symmetry kept.", "A slope of under 1 eV in the volume is within the method's error, so even its sign is unsure.", "The remaining notes are on the crystal's structure and ground state.", "The magnetic order is undecided, since the lowest states are too close to rank with confidence."]}, "run_times": {"this_property": ["r²SCAN+U relaxation in a fixed cell, 5 runs (32 atoms, 100 k-points, spin-polarised): from 29 s (1 step) to 61 s (6 steps) on 16 vCPUs (AMD EPYC), summing to 3.7 min.", "r²SCAN+U single point with band energies, 3 runs (32 atoms, 100 k-points, bands at 30 k-points, spin-polarised): 29 to 31 s each on 16 vCPUs (AMD EPYC), summing to 89 s.", "Together these used 83 vCPU-minutes."]}}